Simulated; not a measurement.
{"formula": "Eu3FeO6", "space_group": "Cmc2_1", "property": "band gap", "method": {"name": "HSE06, without phonons or spin–orbit coupling", "program": "dft", "known_error": "In our tests on 44 magnetic insulators of 3d metals, HSE06 missed the measured gap, mostly an edge of absorption, by 0.7 eV on average, and was usually too wide."}, "notes": ["The least direct gap is taken within one spin.", "HSE06's band edges were sought on its k-mesh, at points where the ground state's bands lie at or near their edges, and where its own levels pointed to a narrower gap. So a place that symmetry doesn't fix is usually taken from those bands, and is only rough.", "HSE06 can hold up moments and open a false gap in a compound that is really a metal, as many with one d electron or a mixed valence are.", "Excitations within a partly filled d shell can absorb light far below this gap.", "HSE06 with spin–orbit coupling isn't set up here for magnets.", "Spin–orbit coupling, which is left out, splits a partly filled f shell, and may change this gap markedly.", "Coordinates of k are in the reciprocal axes of the conventional cell.", "The remaining notes are on the crystal's structure and ground state.", "r²SCAN puts Eu's filled 4f levels too high, which narrows the gap of a compound of divalent Eu or closes it, and its volume can be 5% too small. It also binds trivalent Eu too weakly, by about 0.6 eV for each Eu atom beyond its usual error, in our test against measurement.", "r²SCAN+U can choose the wrong magnetic order, or give one to a crystal that really has none."], "caution": "The crystal's structure or ground state is in some doubt; see the notes after the results.", "values": {"band_gap_eV": 3.19, "gap_type": "indirect, but nearly direct", "valence_top_at": "zone-boundary point k = (0, 1, 0)", "conduction_bottom_at": "near k = (0, 0, 0.25)", "least_direct_gap_eV": 3.22, "least_direct_gap_at": "zone-boundary point k = (0, 1, 0)", "band_gap_with_spin_orbit_eV": null, "sizes_of_the_largest_moments_within_atomic_spheres_μB": {"Eu": 5.9, "Fe": 3.76, "O": 0.21}}, "structure": {"cell": {"a": 9.02, "b": 11.369, "c": 5.515}, "sites": [["Eu", "4a", 0, 0.1056, 0], ["Eu", "8b", 0.1928, 0.3937, 0.0394], ["Fe", "4a", 0, 0.3083, 0.5761], ["O", "4a", 0, 0.2851, 0.2377], ["O", "4a", 0, 0.4588, 0.7232], ["O", "8b", 0.155, 0.2363, 0.7551], ["O", "8b", 0.1602, 0.0155, 0.2713]], "relaxed_in": "r²SCAN+U (U = 2.5 eV on Fe)", "starting_structure": "a calculated one from the Materials Project"}, "ground_state": {"method": "r²SCAN+U", "program": "dft", "energy_above_hull_meV_per_atom": 2, "band_gap_eV": 0.3, "magnetic_order": "ferrimagnetic"}, "notes_on_the_results": {"notes": ["Both edges belong to the majority spin.", "The remaining notes are on the crystal's structure and ground state.", "Its Eu has a moment of about 6 μB, which marks it as trivalent, or nearly so. The real trivalent ion has no moment in its ground state, since its orbital moment, which is left out here, cancels its spin. r²SCAN+U also puts its one empty majority-spin 4f level at or just above the Fermi level, which closes any real gap or makes it far too narrow."]}, "run_times": {"this_property": ["HSE06 single point with band energies (20 atoms, 36 k-points, bands at 7 k-points, spin-polarised): 2.0 min on 16 vCPUs (AMD EPYC)."]}}